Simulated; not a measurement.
{"formula": "C2H5N4O3PZn", "space_group": "P2_1/c", "property": "Bader charges", "method": {"name": "r²SCAN+rVV10, with Bader's analysis of the density", "program": "our DFT code", "known_error": "In our tests on over 100 crystals, our DFT code's and VASP's mean charges of an element differed by 0.01 e in the median, and by about 0.3 e at most, in perchlorates, where our DFT code's match a calculation with all the electrons."}, "notes": ["Sites are numbered by element in the order of the structure's list, and are given only where an element's atoms differ by 0.05 e or more.", "A Bader charge is not an oxidation state: in a salt it's usually smaller, and in an alloy it also counts how the atoms share the space.", "Our own script averages the atoms' charges, and gives any maximum of the density on a bond between two like atoms of a non-metal or metalloid to those atoms.", "The remaining notes are on the crystal's structure and ground state.", "The gap in r²SCAN+rVV10 is typically 20 to 30% too narrow, by our tests."], "values": {"mean_charges_e": {"Zn": 1.4, "C": 1.82, "P": 3.67, "O": -1.52, "N": -1.38, "H": 0.28}, "charges_of_unlike_sites_e": {"N1": -1.33, "N2": -1.3, "N3": -1.47, "N4": -1.43, "H1": -0.59, "H2": 0.49, "H3": 0.51, "H4": 0.5, "H5": 0.47}, "mean_basin_volumes_Å3": {"Zn": 11.0, "C": 5.5, "P": 3.7, "O": 16.7, "N": 18.2, "H": 4.1}}, "structure": {"cell": {"a": 9.785, "b": 7.895, "c": 9.186, "beta": 103.49}, "sites": [["Zn", "4e", 0.1791, 0.098, 0.4633], ["C", "4e", 0.3351, 0.6261, 0.5136], ["C", "4e", 0.4727, 0.2034, 0.4373], ["P", "4e", 0.0187, 0.1771, 0.7092], ["O", "4e", 0.0652, 0.204, 0.8782], ["O", "4e", 0.1269, 0.5964, 0.8341], ["O", "4e", 0.1298, 0.0751, 0.6534], ["N", "4e", 0.2372, 0.5502, 0.5684], ["N", "4e", 0.3498, 0.5858, 0.377], ["N", "4e", 0.3723, 0.1444, 0.4658], ["N", "4e", 0.4194, 0.7393, 0.6023], ["H", "4e", -0.008, 0.6632, 0.3589], ["H", "4e", 0.1677, 0.0295, 0.0022], ["H", "4e", 0.2199, 0.5851, 0.669], ["H", "4e", 0.273, 0.5177, 0.307], ["H", "4e", 0.4054, 0.663, 0.3241]], "relaxed_in": "r²SCAN+rVV10", "starting_structure": "a measured one from the Crystallography Open Database"}, "ground_state": {"method": "r²SCAN+rVV10", "program": "our DFT code", "energy_above_hull_meV_per_atom": 119, "magnetic_order": "none"}, "notes_on_the_results": {"notes": ["The basins leave out 2% of the cell, where the density is under 0.001 electrons per bohr³."]}, "run_times": {"this_property": ["Our DFT code, r²SCAN+rVV10 single point with Bader charges (64 atoms, 60 k-points): 46 s on 16 vCPUs (AMD EPYC)."]}}